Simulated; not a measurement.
{"formula": "Ba2Co3F10", "space_group": "C2/m", "property": "band gap and magnetic moments under pressure", "method": {"name": "r²SCAN+U (U = 2.3 eV on Co), from cells of slightly less and more volume with the shape and atoms relaxed, at 0 K", "program": "dft", "known_error": "In our tests of r²SCAN on nine mostly stiff crystals without moments, the gap's dE/d ln V was on average 1.0 eV from the measured one and its dE/dP 7 meV per GPa, though a soft crystal's error per GPa can be many times that, and those tests say nothing of a magnet's slopes."}, "notes": ["The remaining notes are on the crystal's structure and ground state.", "In our tests on five chlorides and bromides, the gap in r²SCAN with a U was up to 1.5 eV too narrow. We have tested no fluoride, whose gap may be several eV too narrow.", "r²SCAN+U can choose the wrong magnetic order, or give one to a crystal that really has none."], "caution": "Some of these results are doubtful; see the notes after them.", "values": {"gap_slope_with_pressure_meV_per_GPa": null, "gap_slope_with_log_volume_eV": null, "least_direct_gap_slope_with_log_volume_eV": null, "log_moment_slope_with_log_volume": 0.02, "hydrostatic_bulk_modulus_GPa": 74.1}, "structure": {"cell": {"a": 18.703, "b": 6.064, "c": 7.803, "beta": 111.41}, "sites": [["Ba", "4i", 0.1144, 0, 0.7189], ["Ba", "4i", 0.2197, 0, 0.3142], ["Co", "4g", 0, 0.2437, 0], ["Co", "4i", 0.3232, 0, 0.978], ["Co", "4i", 0.4248, 0, 0.5428], ["F", "4e", 0.25, 0.25, 0], ["F", "4h", 0, 0.2728, 0.5], ["F", "4i", 0.0148, 0, 0.1867], ["F", "4i", 0.2615, 0, 0.7117], ["F", "4i", 0.3637, 0, 0.2559], ["F", "4i", 0.483, 0, 0.818], ["F", "8j", 0.1127, 0.2353, 0.0302], ["F", "8j", 0.1496, 0.2581, 0.4728]], "relaxed_in": "r²SCAN+U (U = 2.3 eV on Co)", "starting_structure": "a calculated one from the Alexandria database"}, "ground_state": {"method": "r²SCAN+U", "program": "dft", "energy_above_hull_meV_per_atom": 0, "band_gap_eV": 3.86, "magnetic_order": "antiferromagnetic"}, "notes_on_the_results": {"notes": ["With 2% less and more volume (steps of 0.02 in ln V), and the shape and atoms relaxed, in the same magnetic order, the pressure changes by +1.55 and −1.42 GPa, which is a bulk modulus of 74.1 GPa. Each 1% of volume changes a by 0.23%, b by 0.30% and c by 0.48%, and the angles too.", "The r²SCAN+U gap changes by −33 meV when squeezed and by +24 meV when stretched. Those make no single slope. The squeezed side alone gives a dE/d ln V of 1.67 eV and the stretched side 1.20, and neither counts as a result.", "The least direct gap changes by −34 meV when squeezed and by +24 meV when stretched. Those make no single slope. The squeezed side alone gives a dE/d ln V of 1.68 eV and the stretched side 1.21, and neither counts as a result.", "The integral of the spin density's size, which is 0.59 μB per atom, changes by −0.04% when squeezed and by +0.04% when stretched, so d ln m/d ln V is 0.02."]}, "run_times": {"this_property": ["r²SCAN+U relaxation in a fixed cell, 9 runs (60 atoms, 48 k-points, spin-polarised): from 1.8 min (3 steps) to 4.0 min (4 steps) on 16 vCPUs (AMD EPYC), summing to 27 min.", "r²SCAN+U single point with band energies, 3 runs (60 atoms, 48 k-points, bands at 26 k-points, spin-polarised): 95 s to 1.8 min each on 16 vCPUs (AMD EPYC), summing to 5.1 min.", "Together these used 8.6 vCPU-hours."]}}